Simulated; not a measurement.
{"subject": "A step of wet etching: the Ge–H bond of GeH(GeH₃)₂–H, attacked in water by F⁻, with 3 further water molecules", "context": "The cluster is a free molecule that stands for one site of germanium, with no lattice to hold it. The etchant is met in ammonium fluoride and buffered HF. Clusters and etchants are crossed systematically, so this needn't be a workable etch, and one step's rate isn't a film's etch rate.", "cluster_smiles": "[GeH3][GeH:1]([GeH3])[H:2]", "etchant_smiles": "[F-:3]", "numbered_atoms": "1 is the centre, 2 leaves it, and 3 or an atom like it attacks. Protons on N, O, S and halogens are free to move, so the names are of the starting forms.", "total_charge": -1, "method": {"search": "A learned potential (OrbMol-v2), with a correction for the solvent that we fitted to DFT, searched at random for the complexes, intermediates and saddles, with protons passing directly or by way of the other molecules. It kept only paths on which the named etchant breaks the named bond, though a water may bind the centre too, and which leave the cluster's other bonds whole. So an attack by another of the molecules, on another bond or on a capping group may be faster. Most of that search ran on a quicker network that we taught to copy the potential, which then refined the lowest. All structures are closed shells, so no path by way of radicals, or of the solid's own electrons and holes, was searched.", "structures_and_vibrations": "B3LYP-D4 in PySCF, in a C-PCM continuum of water with SMD's radii (but at least 2 Å for metals), then converged the lowest candidates, followed each saddle downhill to both its ends by relaxations in short steps, and gave the vibrations, by differences of its forces. Its basis is def2-SVP on H to F, and def2-TZVP on heavier atoms without the main groups' f functions, with diffuse functions on N, chalcogens and halogens. Every structure, vibration and energy here is from DFT or beyond. ", "energies": "Final energies are single points by PySCF, in the def2-TZVPD basis with density fitting, in SMD's continuum of water at 25 °C, with SMD18's radii for Br and I and at least 2 Å for each metal. Elements past Kr have def2's scalar-relativistic core potentials, and there is no other relativity, no spin–orbit coupling and no counterpoise correction. The second continuum is C-PCM, with 1.2 times the van der Waals radii (1.32 Å for H, and at least 2.4 Å for metals) and no surface tensions. The values in a vacuum are on the same structures. There most ions with two or more negative charges don't bind their last electrons, which only the basis holds in. CCSD(T) is a composite estimate of its basis limit in a vacuum, with ωB97M-V's solvation energy added: Hartree–Fock in quadruple zeta, MP2's correlation extrapolated from triple and quadruple zeta (both by PySCF), and Psi4's DLPNO-CCSD(T) less its local MP2 in triple zeta, with its normal cut-offs, but for a tight one on pairs and looser ones on triples. The bases are jun-cc-pV(n+d)Z for H, B to F and Al to Cl, cc-pwCVnZ for the d block, and aug-cc-pwCVnZ less its highest diffuse shell for the heavier p block, with core potentials from Cu on. The d block's outer cores and the heavier p block's d shells are correlated, and other cores are frozen. On 14 small reactions of ours, the local approximation was 0.014 eV (0.6% of their mean size) from canonical CCSD(T) on average, and at most 0.04 eV (3%), and bound every complex a little too weakly.", "charges_and_bond_orders": "Charges, Wiberg's bond orders (both in intrinsic atomic orbitals) and frontier levels are ωB97M-V's in SMD. Atoms are numbered by their lines in that point's own structure, and angles are in degrees.", "free_energies": "A free energy adds to each method's energy the zero-point and thermal terms of a rigid rotor and harmonic oscillator, with Grimme's free-rotor entropy for soft modes, at 1 mol/L. Each state is the lowest arrangement that was found for it, with no symmetry number or entropy of conformers, so values are for one bond. Changes of conformer and of hydrogen bonds, the moves of protons away from an intermediate's centre or within the reactants' and products' complexes, and a metal's uptake of water are all taken to be fast.", "barriers_and_rates": "The barrier is the largest rise in free energy along the path, from the separate reactants, their complex, or any intermediate that is reached before that rise's top. B3LYP-D4, with estimated thermal terms, judges which minima off the path are so reached. But where such a minimum seemed deep enough to raise the barrier, and its way in lay within about 30 kJ/mol of that top, ωB97M-V at 25 °C settles it for all methods. Every method's barrier is along the path that is lowest by ωB97M-V, which needn't be its own lowest. Rates are Eyring's, with no tunnelling or recrossing. The continuum is that of pure water at 25 °C at every temperature, which is a rough stand-in for a hot or concentrated bath, and its own entropy is counted in the energy. Bringing molecules together costs a gas's entropy here, so a barrier from the separate reactants probably grows too fast with temperature, by roughly 15 kJ/mol in 100 K, and these rates give no reliable activation energy."}, "known_errors": "These calculations missed their check against measurements, in every method. On 31 measured rates of molecules in water, ωB97M-V's barriers are 13 kJ/mol (17%) off on average, which is over a hundredfold in rate. It orders 49 of 53 clearly different pairs of molecules' rates rightly, but its differences are about as far off as the measured ones are large. Against 19 etch rates of Si, Ge and their compounds, each taken as one site's barrier, it's 27 kJ/mol (30%) off, and orders only 16 of 21 clear pairs rightly, so it doesn't predict selectivities. Its 22 activation energies are 30 kJ/mol (51%) too low on average. No molecule tested an oxidation, fluoride's attack on Si, or any bond of Si or Ge but Si–O, and nothing tested HfO₂, ZrO₂, a low-k film or any III–V compound but AlN. For bonds of Ge, ωB97M-V rightly makes SiGe slower than Si in TMAH, but with a barrier 40 kJ/mol (46%) too high. That of Ge in H₂O₂ is 57 (83%) too high, which wrongly makes it slower than Si there, though it really etches far faster. In our own tests, three new searches in place of the one, with an earlier and less thorough way of following them up, moved 102 barriers by 4 kJ/mol (6%) on average, 13 of them by over 10, and by at most 26. Converging and vibrating the structures again in a triple-zeta basis on every atom moved 21 smaller cases' barriers by 1.2 kJ/mol (1.4%) on average, and by at most 4. The forces leave out the grid's response. Adding it, on a finer grid, moved 34 structures' free energies by 0.3 kJ/mol on average (0.4% of a typical barrier), and by at most 3.", "separate_reactants": {"about": "The zero of every level is the cluster alone at 1 mol/L, and the etchant together with its waters at 1 mol/L, each in the continuum.", "cluster": {"centre": "Ge2", "centre's_charge": 0.15, "centre's_neighbours": [{"atoms": "Ge2–H7", "group": "H, which leaves", "length_ang": 1.546, "bond_order": 0.97, "charge": -0.08}, {"atoms": "Ge2–Ge1", "group": "GeH₃", "length_ang": 2.437, "bond_order": 0.99, "charge": 0.28, "angle_from_the_leaving_atom": 110}, {"atoms": "Ge2–Ge3", "group": "GeH₃", "length_ang": 2.437, "bond_order": 0.99, "charge": 0.28, "angle_from_the_leaving_atom": 110}, {"atoms": "Ge2–H8", "group": "H", "length_ang": 1.546, "bond_order": 0.97, "charge": -0.08, "angle_from_the_leaving_atom": 107}], "highest_filled_eV": -9.348, "lowest_empty_eV": 1.337}, "etchant_with_its_waters": {"molecules": "F⁻ + 3 H₂O", "highest_filled_eV": -11.043, "imaginary_modes_counted_as_real_per_cm": ["44i"]}}, "mechanism": "direct: no adduct of the new group was found to lie on the path", "lowest_path_found": [{"point": "the reactants' complex", "molecules": "Ge₃H₈ + F⁻ + 3 H₂O", "free_energy_at_25_C_kJ_per_mol": {"ωB97M-V": 33.6, "PBE0-D3(BJ)": 32.7, "r²SCAN-D4": 32.9, "LC-ωPBE-D3(BJ)": 33.6, "CCSD(T)": 35.9, "ωB97M-V in C-PCM": 46.1}, "energy_without_thermal_terms_by_ωB97M-V_kJ_per_mol": -24.7, "centre": "Ge2", "centre's_charge": 0.14, "centre's_neighbours": [{"atoms": "Ge2–H4", "group": "H, which leaves", "length_ang": 1.547, "bond_order": 0.97, "charge": -0.08}, {"atoms": "Ge2–Ge1", "group": "GeH₃", "length_ang": 2.435, "bond_order": 1.0, "charge": 0.27, "angle_from_the_leaving_atom": 109}, {"atoms": "Ge2–Ge3", "group": "GeH₃", "length_ang": 2.435, "bond_order": 1.0, "charge": 0.27, "angle_from_the_leaving_atom": 109}, {"atoms": "Ge2–H12", "group": "H", "length_ang": 1.545, "bond_order": 0.96, "charge": -0.08, "angle_from_the_leaving_atom": 107}]}, {"point": "saddle 1", "what": "Between the two ends of its descents, Ge2–F5 forms, Ge2–H4 breaks and H20 moves from O8 to H4.", "unstable_mode_per_cm": "565i", "that_mode_mostly_changes": ["O8–H20", "H4–H20"], "free_energy_at_25_C_kJ_per_mol": {"ωB97M-V": 175.8, "PBE0-D3(BJ)": 166.8, "r²SCAN-D4": 156.0, "LC-ωPBE-D3(BJ)": 180.6, "CCSD(T)": 192.9, "ωB97M-V in C-PCM": 174.4}, "energy_without_thermal_terms_by_ωB97M-V_kJ_per_mol": 123.0, "centre": "Ge2", "centre's_charge": 0.53, "centre's_neighbours": [{"atoms": "Ge2–H4", "group": "H₂, which leaves", "length_ang": 2.101, "bond_order": 0.21, "charge": -0.25}, {"atoms": "Ge2–Ge1", "group": "GeH₃", "length_ang": 2.437, "bond_order": 0.96, "charge": 0.28, "angle_from_the_leaving_atom": 79}, {"atoms": "Ge2–Ge3", "group": "GeH₃", "length_ang": 2.438, "bond_order": 0.97, "charge": 0.27, "angle_from_the_leaving_atom": 85}, {"atoms": "Ge2–F5", "group": "F", "length_ang": 1.903, "bond_order": 0.45, "charge": -0.67, "hydrogen_bonds_accepted": 0, "angle_from_the_leaving_atom": 177}, {"atoms": "Ge2–H12", "group": "H", "length_ang": 1.541, "bond_order": 0.93, "charge": -0.09, "angle_from_the_leaving_atom": 83}], "other_changing_bonds": [{"atoms": "H4–H20", "length_ang": 0.932, "bond_order": 0.57}, {"atoms": "O8–H20", "length_ang": 1.369, "bond_order": 0.31}]}, {"point": "the products' complex", "molecules": "Ge₃H₈OF⁻ + H₂ + 2 H₂O", "free_energy_at_25_C_kJ_per_mol": {"ωB97M-V": 54.5, "PBE0-D3(BJ)": 68.3, "r²SCAN-D4": 53.9, "LC-ωPBE-D3(BJ)": 63.3, "CCSD(T)": 70.1, "ωB97M-V in C-PCM": 52.4}, "energy_without_thermal_terms_by_ωB97M-V_kJ_per_mol": 16.8, "centre": "Ge2", "centre's_charge": 0.59, "centre's_neighbours": [{"atoms": "Ge2–H4", "group": "H₂, which leaves", "length_ang": 3.837, "bond_order": 0, "charge": 0.01}, {"atoms": "Ge2–Ge1", "group": "GeH₃", "length_ang": 2.428, "bond_order": 0.97, "charge": 0.26}, {"atoms": "Ge2–Ge3", "group": "GeH₃", "length_ang": 2.434, "bond_order": 0.96, "charge": 0.24}, {"atoms": "Ge2–F5", "group": "F", "length_ang": 2.255, "bond_order": 0.21, "charge": -0.72, "hydrogen_bonds_accepted": 1}, {"atoms": "Ge2–O6", "group": "OH", "length_ang": 1.946, "bond_order": 0.55, "charge": -0.9, "hydrogen_bonds_accepted": 1}, {"atoms": "Ge2–H12", "group": "H", "length_ang": 1.542, "bond_order": 0.93, "charge": -0.1}]}], "barrier": {"at_25_C_kJ_per_mol": {"ωB97M-V": 175.8, "PBE0-D3(BJ)": 166.8, "r²SCAN-D4": 156.0, "LC-ωPBE-D3(BJ)": 180.6, "CCSD(T)": 192.9, "ωB97M-V in C-PCM": 174.4}, "range_over_the_methods_kJ_per_mol": 36.9, "that_range_as_percent_of_ωB97M-V's_barrier": 21, "by_ωB97M-V_it_runs": "from the separate reactants to saddle 1", "its_parts_by_ωB97M-V_kJ_per_mol": {"energy_in_a_vacuum": 68.5, "the_continuum": 54.4, "zero_point_energy": -2.6, "thermal_enthalpy": -0.9, "minus_T_times_entropy": 56.3}, "the_same_rise_by_the_structures'_B3LYP-D4_kJ_per_mol": 172.1}, "rates": [{"celsius": 25, "barrier_by_ωB97M-V_kJ_per_mol": 175.8, "log10_of_the_rate_per_second_with_1_mol_per_L_of_etchant": {"ωB97M-V": -18.0, "PBE0-D3(BJ)": -16.4, "r²SCAN-D4": -14.5, "LC-ωPBE-D3(BJ)": -18.8, "CCSD(T)": -21.0, "ωB97M-V in C-PCM": -17.8}, "log10_of_the_dilute_rate_constant_from_the_separate_reactants_by_ωB97M-V_L_per_mol_s": -18.0}, {"celsius": 80, "barrier_by_ωB97M-V_kJ_per_mol": 186.0, "log10_of_the_rate_per_second_with_1_mol_per_L_of_etchant": {"ωB97M-V": -14.7, "PBE0-D3(BJ)": -13.3, "r²SCAN-D4": -11.7, "LC-ωPBE-D3(BJ)": -15.4, "CCSD(T)": -17.2, "ωB97M-V in C-PCM": -14.4}}], "net_reaction": {"about": "That bond's reaction with the neutral reagent, between separate molecules in the continuum with no explicit water, each at 1 mol/L but for water, which is pure. Against eight measured equilibria, ωB97M-V's net reactions are 28 kJ/mol (109%) too favourable for the four in which HF replaces a borate's OH, and 6 (47%) off on average for the rest. Against the NBS tables (Wagman et al., J. Phys. Chem. Ref. Data 11, Suppl. 2, 1982), ωB97M-V in SMD hydrates a lone HF 14 kJ/mol (43%) too weakly, and a water 4 kJ/mol (16%) too strongly, which by itself makes the side with HF too high.", "smiles": "F + [GeH3][GeH2][GeH3] >> [F][GeH]([GeH3])[GeH3] + [H][H]", "free_energy_at_25_C_kJ_per_mol": {"ωB97M-V": -27.2, "PBE0-D3(BJ)": -18.7, "r²SCAN-D4": -31.8, "LC-ωPBE-D3(BJ)": -21.8, "CCSD(T)": -19.0, "ωB97M-V in C-PCM": -24.4}, "energy_without_thermal_terms_by_ωB97M-V_kJ_per_mol": -21.5}, "other_saddles_or_held_points": {"about": "These are the structures' own B3LYP-D4 energies, with no thermal terms, above the reactants' complex. None is on the paths above.", "list": [{"between": ["the products' complex", "an intermediate with the bond broken and a new group on the centre"], "is_a_saddle": true, "energy_kJ_per_mol": 152.7, "changing_bonds_ang": ["Ge–O 2.21", "H–H 1.11", "O–H 1.16"]}, {"between": ["the reactants' complex", "an intermediate with the bond broken and a new group on the centre"], "is_a_saddle": false, "energy_kJ_per_mol": 156.9, "changing_bonds_ang": ["Ge–H 3.51"]}, {"between": ["the products' complex", "an intermediate with the bond broken and a new group on the centre"], "is_a_saddle": true, "energy_kJ_per_mol": 159.3, "changing_bonds_ang": ["Ge–O 2.54", "H–H 1.04", "O–H 1.22"]}, {"between": ["an intermediate with the bond broken and a new group on the centre", "an intermediate with the bond broken and a new group on the centre"], "is_a_saddle": false, "energy_kJ_per_mol": 159.5, "changing_bonds_ang": ["Ge–O 3.46"]}]}, "starts_in_the_search": 10100, "series": ["Ge–H, with H or GeH₃ on the centre, in which what changes is the number of GeH₃ groups on the centre", "MH–H with two M′H₃ groups, in which what changes is the elements M and M′", "GeH(GeH₃)₂–H with each etchant"], "structures_ang": {"the separate cluster": ["Ge 0.078 -1.775 1.013", "Ge -0.942 0.286 0.205", "Ge 0.616 1.564 -1.163", "H 1.325 -1.458 1.865", "H -0.905 -2.591 1.881", "H 0.518 -2.656 -0.175", "H -2.202 -0.053 -0.624", "H -1.400 1.145 1.406", "H -0.028 2.865 -1.689", "H 1.074 0.728 -2.376", "H 1.867 1.945 -0.344"], "the reactants' complex": ["Ge 1.620 1.174 1.626", "Ge 1.220 1.060 -0.773", "Ge 1.595 -1.182 -1.646", "H 2.184 2.035 -1.490", "F -2.480 -0.543 0.593", "O -2.092 1.905 1.343", "O -2.197 -0.686 -1.982", "O -0.895 -2.326 1.595", "H 0.740 0.165 2.386", "H 3.099 0.842 1.922", "H 1.329 2.587 2.174", "H -0.216 1.528 -1.102", "H 0.768 -2.233 -0.879", "H 1.216 -1.276 -3.139", "H 3.086 -1.557 -1.504", "H -1.369 2.224 0.784", "H -2.231 0.960 1.050", "H -2.300 -0.623 -0.990", "H -1.455 -0.097 -2.184", "H -0.123 -2.325 1.009", "H -1.501 -1.632 1.207"], "saddle 1": ["Ge -0.269 -3.305 0.149", "Ge -1.243 -1.090 -0.146", "Ge -0.416 0.370 -1.915", "H 0.553 -0.604 0.830", "F -2.886 -1.592 -0.963", "O 2.726 2.293 -0.591", "O -1.360 2.583 1.544", "O 1.092 1.565 1.376", "H -1.180 -4.396 -0.457", "H -0.063 -3.612 1.646", "H 1.102 -3.363 -0.554", "H -1.888 -0.435 1.090", "H 1.069 0.066 -2.195", "H -1.221 0.128 -3.210", "H -0.550 1.853 -1.523", "H 2.464 1.720 -1.327", "H 2.121 2.019 0.163", "H -1.924 1.837 1.290", "H -0.429 2.208 1.503", "H 0.765 0.274 1.059", "H 1.538 1.483 2.233"], "the products' complex": ["Ge 0.347 1.494 -1.866", "Ge -0.724 0.610 0.127", "Ge -0.100 -1.604 0.921", "H -1.688 -0.021 3.786", "F -1.887 -0.566 -1.406", "O 0.282 1.698 1.388", "O -0.723 -2.390 -2.801", "O 2.875 1.084 0.966", "H 1.109 0.371 -2.599", "H 1.362 2.613 -1.537", "H -0.694 2.073 -2.848", "H -2.127 1.128 0.500", "H 0.810 -2.312 -0.109", "H -1.336 -2.504 1.144", "H 0.681 -1.533 2.255", "H 0.023 1.482 2.297", "H -1.992 0.079 3.095", "H 0.015 -2.685 -2.247", "H -1.168 -1.678 -2.255", "H 1.925 1.323 1.148", "H 3.011 1.339 0.041"]}, "run_times": ["search by a learned potential (OrbMol-v2) plus a model of solvation, 4 runs (10 to 21 atoms): 69 to 2,146 s each on 16 vCPUs (AMD EPYC, Intel Xeon).", "convergence of saddles, with the descents to their ends, by B3LYP-D4 in C-PCM water, in PySCF, 6 runs (21 atoms): 223 to 1,344 s each on 8 vCPUs (AMD EPYC, Intel Xeon).", "relaxation of the lowest candidates by B3LYP-D4 in C-PCM water, in PySCF, 2 runs (21 atoms): 354 to 379 s each on 8 vCPUs (AMD EPYC).", "vibrations by B3LYP-D4 in C-PCM water, in PySCF, 3 runs (21 atoms): 577 to 615 s each on 16 vCPUs (AMD EPYC, Intel Xeon).", "relaxation of the lowest candidates by B3LYP-D4 in C-PCM water, in PySCF, 5 runs (2 to 11 atoms): 12 to 149 s each on 4 vCPUs (AMD EPYC, Intel Xeon).", "vibrations by B3LYP-D4 in C-PCM water, in PySCF, 5 runs (2 to 11 atoms): 4 to 311 s each on 4 vCPUs (AMD EPYC, Intel Xeon).", "search by a learned potential (OrbMol-v2) plus a model of solvation, 2 runs (2 atoms): 11 to 13 s each on 4 vCPUs (AMD EPYC).", "def2-TZVPD single points in PySCF, in four functionals in SMD water, and in ωB97M-V also in C-PCM and a vacuum, 8 runs (2 to 21 atoms): 5 to 531 s each on 4 vCPUs (AMD EPYC, Intel Xeon)."]}